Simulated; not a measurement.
{"formula": "AgTaS3", "space_group": "Cmcm", "property": "relaxed structure and formation energy", "method": {"name": "r²SCAN", "program": "dft", "known_error": "On compounds other than oxides and halides in our tests, it missed measured formation enthalpies by 0.06 eV per atom and volumes by 1.6% on average. Its competing phases and elements may have used one too. Put on one zero, their energies agreed within 0.13 meV per atom in nine of ten, but about one magnetic run in fifty ended in another state."}, "notes": ["A learned potential took the relaxation's first steps, and DFT finished it. No distortion of lower symmetry was looked for, except any that an order of spins or orbitals brings, so the crystal may be unstable against one.", "The values with spin–orbit coupling rest on a further run, with no atom moved. All the others leave it out.", "The hull is built from a list of measured and predicted phases of these elements, in the same method. Most of those were relaxed by a learned potential and then loosely by DFT, which in a few left the potential's cell as it was.", "In our tests the cohesive energies of 22 transition metals missed by 0.4 eV per atom on average, and a compound carries its elements' errors in proportion.", "A label such as S1 counts that element's sites, in the structure's order.", "The formation energy is relative to fcc Ag, bcc Ta and orthorhombic S₈.", "A real form can lie above another if it is made at high pressure or temperature. DFT can also misrank two forms, as r²SCAN puts rutile above anatase, and hcp Co above bcc.", "r²SCAN puts Cu's and Ag's filled d levels too high, so such a compound's gap is typically 0.6 to 1.1 eV too narrow, and can close."], "caution": "Some of these results are doubtful; see the notes after them.", "values": {"formation_energy_eV_per_atom": -0.799, "energy_above_hull_meV_per_atom": 11, "cohesive_energy_eV_per_atom": 4.74, "band_gap_eV": 0.0, "states_at_fermi_level_per_eV_per_atom": 0.012, "unenhanced_sommerfeld_coefficient_mJ_per_K2_per_mol_of_atoms": 0.03, "density_g_per_cm3": 6.86, "volume_Å3_per_atom": 18.63, "magnetic_order": "none", "formation_energy_with_spin_orbit_eV_per_atom": -0.794, "band_gap_with_spin_orbit_eV": 0.0, "states_at_fermi_level_with_spin_orbit_per_eV_per_atom": 0.011, "dimensions_of_bonding": 3, "is_polar": false, "nearest_neighbours_Å": {"Ag–S": 2.44, "Ta–S": 2.53}, "neighbours": {"Ag": "6 S (2 at 2.44 and 4 at 3.03 Å, the nearest two 180° apart)", "Ta": "8 S (4 at 2.53, 2 at 2.54 and 2 at 2.65 Å)", "S1": "2 Ag at 2.44 Å and 2 Ta at 2.54 Å", "S2": "3 Ta (2 at 2.53 and 1 at 2.65 Å), 1 S at 2.79 Å and 2 Ag at 3.03 Å"}, "shortest_distances_of_other_pairs_Å": {"Ag–Ag": 3.39, "Ta–Ta": 3.39}, "lowest_mixture_of_other_formulas": [{"formula": "Ag3TaS4", "space_group": "P-43m", "share_of_atoms": 0.492, "formation_energy_eV_per_atom": -0.575, "structure_is_by_analogy": true}, {"formula": "TaS3", "space_group": "C2/m", "share_of_atoms": 0.308, "formation_energy_eV_per_atom": -0.946}, {"formula": "AgTa4S8", "space_group": "P6_3/mmc", "share_of_atoms": 0.2, "formation_energy_eV_per_atom": -1.124, "structure_is_by_analogy": true}], "energy_above_that_mixture_meV_per_atom": 0}, "measured": ["Measured at an unlisted temperature: a = 3.376 Å, b = 14.061 Å and c = 7.749 Å (Marsh, Journal of Solid State Chemistry, 1993; COD 1509528). The relaxed volume is 1.3% larger. In the measured cell, the relaxed fractional coordinates put every atom within 0.05 Å of its measured place.", "Measured on AgTaS3 (phase not stated): density 6.82 g/cm³ (orthorhombic, layered).", "Measured: volume 18.39 Å³/atom (diffraction)."], "structure": {"cell": {"a": 3.387, "b": 14.137, "c": 7.781}, "sites": [["Ag", "4a", 0, 0, 0], ["Ta", "4c", 0, 0.2627, 0.25], ["S", "4c", 0, 0.8962, 0.25], ["S", "8f", 0, 0.3266, 0.5707]], "relaxed_in": "r²SCAN", "before_relaxation": {"source": "a calculated one from the Materials Project", "space_group": "Cmc2_1", "cell": {"a": 3.392, "b": 14.362, "c": 7.786}, "sites": [["Ag", "4a", 0, 0.003, 0], ["Ta", "4a", 0, 0.2629, 0.2453], ["S", "4a", 0, 0.1044, 0.7451], ["S", "4a", 0, 0.3254, 0.9252], ["S", "4a", 0, 0.3257, 0.5654]]}}, "notes_on_the_results": {"notes": ["The states at the Fermi level are averaged over about 0.1 eV. The mesh of k-points doesn't resolve so few, so they and the Sommerfeld coefficient are only rough.", "The crystal's relaxation began in space group Cmc2_1 with 10 atoms in the primitive cell, and ended within 0.03 Å of the higher symmetry of space group Cmcm.", "Through its 6 S, Ag shares edges with 2 Ag and 6 Ta, and corners with 2 Ag (Ag–S–Ag 106°) and 4 Ta. Through its 8 S, Ta shares faces with 2 Ta, edges with 6 Ag and 4 Ta, and corners with 4 Ag.", "The crystal lies 11 meV per atom above another structure of this formula, one from our own calculations in space group P-1. That structure has a formation energy of −0.811 eV per atom and 21.6 Å³ per atom, and is listed with 10 atoms in its primitive cell. On its own mesh of k-points, that structure's gap is 0.9 eV in r²SCAN (a full calculation, which looks between those k-points, may find it up to 1 eV narrower, or closed).", "The relaxed crystal is itself among the listed phases, one from the Materials Project, and the Materials Project or the COD lists a sample in its space group.", "No lower state came from starting with parallel spins.", "Any gap is under 0.05 eV, as the valence and conduction bands touch or nearly do.", "With spin–orbit coupling any gap is at most 0.02 eV."]}, "run_times": {"relaxation_and_ground_state": ["The learned potential PET-MAD, first guess at the structure, which DFT may not use (10 atoms): 11 s on 4 vCPUs (AMD EPYC).", "r²SCAN single point, 4 runs (10 atoms): from 11 s (192 k-points, light settings) to 20 s (192 k-points, spin-polarised, light settings) on 4 vCPUs (AMD EPYC), summing to 64 s.", "r²SCAN relaxation, 2 runs (10 atoms): 13 s (540 k-points, 2 steps) and 16 s (240 k-points, 6 steps) on 16 vCPUs.", "r²SCAN single point with band energies, 2 runs (10 atoms, 270 k-points): 19 s (bands at 208 k-points) and 21 s (bands at 701 k-points) on 16 vCPUs (AMD EPYC).", "r²SCAN single point with band energies (10 atoms, 270 k-points, bands at 8 k-points): 17 s on 4 vCPUs (AMD EPYC).", "r²SCAN single point with density of states (10 atoms, 108 k-points, 864-point k-mesh for the density of states): 11 s on 16 vCPUs (AMD EPYC).", "r²SCAN+SOC single point with density of states (10 atoms, 108 k-points, 864-point k-mesh for the density of states): 51 s on 16 vCPUs (AMD EPYC).", "r²SCAN+SOC single point with band energies (10 atoms, 108 k-points, bands at 10 k-points): 17 s on 16 vCPUs (Intel Xeon).", "Together these used 46 vCPU-minutes."]}}